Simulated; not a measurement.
{"formula": "Zr6C3O2N", "space_group": "C2/m", "property": "relaxed structure and formation energy", "method": {"name": "r²SCAN", "program": "dft", "known_error": "On compounds other than oxides and halides in our tests, it missed measured formation enthalpies by 0.06 eV per atom and volumes by 1.6% on average. Its competing phases and elements may have used any of our builds. Put on one zero, their energies agreed within 0.13 meV per atom in nine of ten, but about one magnetic run in fifty ended in another state."}, "notes": ["A learned potential took the relaxation's first steps, and DFT finished it. No distortion of lower symmetry was looked for, except any that an order of spins or orbitals brings, so the crystal may be unstable against one.", "The hull is built from a list of measured and predicted phases of these elements, in the same method. Most of those were relaxed by a learned potential and then loosely by DFT, which in a few left the potential's cell as it was.", "In our tests the cohesive energies of 22 transition metals missed by 0.4 eV per atom on average, and a compound carries its elements' errors in proportion.", "The states at the Fermi level are averaged over about 0.1 eV.", "A label such as Zr1 counts that element's sites, in the structure's order.", "The formation energy is relative to ω-Zr (lower in r²SCAN than its usual form), graphite, O₂ molecules and N₂ molecules.", "Our list of phases has no other structure of this formula, so none was compared."], "values": {"formation_energy_eV_per_atom": -1.831, "energy_above_hull_meV_per_atom": 14, "cohesive_energy_eV_per_atom": 7.45, "band_gap_eV": 0.0, "states_at_fermi_level_per_eV_per_atom": 0.26, "unenhanced_sommerfeld_coefficient_mJ_per_K2_per_mol_of_atoms": 0.62, "density_g_per_cm3": 6.9, "volume_Å3_per_atom": 12.63, "magnetic_order": "none", "dimensions_of_bonding": 3, "is_polar": false, "nearest_neighbours_Å": {"Zr–C": 2.26, "Zr–N": 2.31, "Zr–O": 2.38}, "neighbours": {"Zr1": "3 C (2 at 2.28 and 1 at 2.35 Å), 1 N at 2.31 Å and 2 O at 2.38 Å [ZrC₃NO₂ octahedron]", "Zr2": "3 C (2 at 2.26 and 1 at 2.33 Å), 1 N at 2.33 Å and 2 O at 2.40 Å [ZrC₃NO₂ octahedron, angles 86 to 93°]", "C1": "6 Zr (4 at 2.26 and 2 at 2.35 Å)", "C2": "6 Zr (2 at 2.26, 2 at 2.28 and 2 at 2.33 Å)", "O": "6 Zr (2 at 2.38 and 4 at 2.40 Å)", "N": "6 Zr (2 at 2.31 and 4 at 2.33 Å)"}, "shortest_distances_of_other_pairs_Å": {"Zr–Zr": 3.15}, "lowest_mixture_of_other_formulas": [{"formula": "Zr6C3N2", "space_group": "C2/m", "share_of_atoms": 0.458, "formation_energy_eV_per_atom": -1.358, "structure_is_by_analogy": true}, {"formula": "Zr3C2O", "space_group": "C2/m", "share_of_atoms": 0.3, "formation_energy_eV_per_atom": -1.69, "structure_is_by_analogy": true}, {"formula": "ZrO2", "space_group": "P2_1/c", "share_of_atoms": 0.15, "formation_energy_eV_per_atom": -3.742, "structure_is_from": "the Materials Project"}, {"formula": "Zr6C3O2", "space_group": "C2/m", "share_of_atoms": 0.092, "formation_energy_eV_per_atom": -1.685, "structure_is_from": "Alexandria"}], "energy_above_that_mixture_meV_per_atom": 14}, "structure": {"cell": {"a": 5.687, "b": 9.864, "c": 5.727, "beta": 109.37}, "sites": [["Zr", "4i", 0.2634, 0, 0.7599], ["Zr", "8j", 0.2497, 0.1619, 0.2346], ["C", "2a", 0, 0, 0], ["C", "4g", 0, 0.3331, 0], ["O", "4h", 0, 0.1666, 0.5], ["N", "2d", 0, 0.5, 0.5]], "relaxed_in": "r²SCAN", "before_relaxation": {"source": "a calculated one from the Alexandria database", "space_group": "C2/m", "cell": {"a": 5.72, "b": 9.922, "c": 5.762, "beta": 109.31}, "sites": [["Zr", "4i", 0.2641, 0, 0.7596], ["Zr", "8j", 0.2496, 0.1619, 0.2342], ["C", "2a", 0, 0, 0], ["C", "4g", 0, 0.333, 0], ["O", "4h", 0, 0.1667, 0.5], ["N", "2d", 0, 0.5, 0.5]]}}, "notes_on_the_results": {"notes": ["Through its 3 C, 2 O and 1 N, each Zr shares edges with 12 Zr, and corners with 6 Zr (Zr–C/N/O–Zr 178 to 180°).", "The relaxed crystal is itself among the listed phases, one from Alexandria.", "No lower state came from starting with parallel spins."]}, "run_times": {"relaxation_and_ground_state": ["The learned potential PET-MAD, first guess at the structure, which DFT may not use (12 atoms): 10 s on 4 vCPUs (AMD EPYC).", "r²SCAN single point, 2 runs (12 atoms): 13 s (63 k-points, spin-polarised) and 13 s (6×6×6 k-mesh, light settings) on 4 vCPUs (AMD EPYC).", "r²SCAN single point, 3 runs (12 atoms): from 7 s (6×6×6 k-mesh, spin-polarised, light settings) to 10 s (576 k-points) on 16 vCPUs (AMD EPYC), summing to 26 s.", "r²SCAN relaxation, 2 runs (12 atoms): 13 s (256 k-points, 5 steps) and 20 s (576 k-points, 4 steps) on 16 vCPUs (AMD EPYC).", "r²SCAN single point with band energies (12 atoms, 288 k-points, bands at 452 k-points): 15 s on 16 vCPUs (AMD EPYC).", "Together these used 22 vCPU-minutes."]}}